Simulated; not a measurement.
{"formula": "ScPd2Ga", "space_group": "P6_3/mmc", "property": "orbital make-up of the electronic states", "method": {"name": "r²SCAN, with Löwdin's projections of the states", "program": "our DFT code", "known_error": "In our tests on 61 crystals, our DFT code and VASP agreed within 0.05 eV on a centre and 1 point on a share nine times in ten, but another choice of orbitals often changes a share by 10 to 60% of itself, and typically moves a centre by 0.1 eV, or by 0.3 for an early metal's d and 0.7 for a metal's p."}, "notes": ["Our DFT code projects the states on free atoms' orbitals, made orthogonal by Löwdin's method, and our own script averages over energy, so counts and shares are approximate.", "A shell's centre is the mean energy of the middle 80% of its filled states, over all its element's atoms, and its marks are the means around their 10% and 90% points. Its count includes its share of the bonds, so a formally empty shell has one too.", "Energies are from the Fermi level, and states are counted down to −12 eV, or −17 for Sc 3d, Ga 4s and Ga 4p. A shell may have gaps between its marks, so its centre is a mean and needn't be a level. Weight in a distant band can pull a mark far out, and the centre too.", "Densities of states are of both spins, and are converged to about 5%, except beside narrow peaks and in dips. Those at the Fermi level are averaged over about 0.1 eV, so beside a steep edge they take in its tail.", "The rest of the states lies in shells that aren't named, such as most elements' outer s, or in no orbital, as between the atoms. Most metals' empty p shells aren't projected on, so their neighbours' counts and shares take in part of that weight.", "The d shell of Sc is wide enough to take in part of the neighbours' states, so its weight in the filled states and at the Fermi level can be too high."], "structure": {"cell": {"a": 4.278, "c": 8.559}, "sites": [["Sc", "2c", "1/3", "2/3", 0.25], ["Pd", "4f", "1/3", "2/3", 0.5851], ["Ga", "2a", 0, 0, 0]], "relaxed_in": "r²SCAN", "starting_structure": "a calculated one from the Alexandria database"}, "values": {"filled_shells": {"Sc 3d": {"electrons_per_atom": 1.6, "centre_eV": -2.26, "lower_mark_eV": -5.4, "upper_mark_eV": -0.2}, "Pd 4d": {"electrons_per_atom": 9.3, "centre_eV": -3.52, "lower_mark_eV": -4.9, "upper_mark_eV": -2.0}, "Ga 4s": {"electrons_per_atom": 1.3, "centre_eV": -6.72, "lower_mark_eV": -8.4, "upper_mark_eV": -1.6}, "Ga 4p": {"electrons_per_atom": 2.3, "centre_eV": -3.12, "lower_mark_eV": -5.4, "upper_mark_eV": -0.3}}, "states_at_the_fermi_level_per_eV_per_atom": 0.64, "mean_states_per_eV_per_atom_in_ranges_from_the_fermi_level": {"−1.5 to 0 eV": 0.45, "−0.3 to 0 eV": 0.57, "0 to 0.3 eV": 0.6, "0 to 1.5 eV": 0.54}, "shares_at_the_fermi_level_percent": {"Ga 4p": 35, "Sc 3d": 34, "Pd 4d": 14, "Ga 4s": 2, "the rest": 16}, "states_at_the_fermi_level_per_eV_per_atom_of_its_element": {"Sc 3d": 0.87, "Pd 4d": 0.18, "Ga 4s": 0.042, "Ga 4p": 0.89}}, "ground_state": {"method": "r²SCAN", "program": "our DFT code", "energy_above_hull_meV_per_atom": 18, "magnetic_order": "none"}, "notes_on_the_results": {"notes": ["Within 1.5 eV of the Fermi level the density of states, per eV and atom and averaged over about 0.1 eV, is highest (0.77) at +1.15 eV. Within 1.5 eV of the Fermi level it is lowest (0.23) at +0.70 eV.", "The remaining notes are on the crystal's structure and ground state.", "The crystal lies 18 meV per atom above another structure of this formula, a measured one (COD 1523491) in space group Fm-3m."]}, "run_times": {"this_property": ["Our DFT code, r²SCAN single point with density of states (8 atoms, 400 k-points, 2,592-point k-mesh for the density of states): 40 s on 4 vCPUs (AMD EPYC)."]}}